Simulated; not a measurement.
{"formula": "C15H15AsMoO3Si", "space_group": "P-1", "property": "electric field gradients and quadrupole couplings", "method": {"name": "r²SCAN+rVV10", "program": "dft", "known_error": "In our tests on 74 crystals, 83 quadrupole couplings of various elements lay typically 10% from the measured ones, and within 25% four times in five, though small ones can be far off."}, "notes": ["The gradients are for atoms at rest. Vzz is the tensor's principal value of largest size. A coupling is the size of eQVzz/h, for the isotope's tabulated quadrupole moment Q (Stone, IAEA, INDC(NDS)-0833, 2021). A site's number counts its element's sites in the structure's order.", "Our tests had no ²H. Where water or a CH₃, NH₃ or NH₄ group turns, a measured coupling is an average, and can be far smaller.", "The remaining notes are on the crystal's structure and ground state.", "In a crystal of molecules, the gap in r²SCAN+rVV10 was typically 35 to 45% narrower than by G₀W₀ in our tests."], "caution": "Some of these results are doubtful; see the notes after them.", "structure": {"cell": {"a": 6.896, "b": 10.624, "c": 11.286, "alpha": 70.33, "beta": 87.66, "gamma": 83.22}, "sites": [["Mo", "2i", 0.0204, 0.1743, 0.2726], ["H", "2i", 0.0686, 0.4609, 0.7273], ["H", "2i", 0.0684, 0.6119, 0.1358], ["H", "2i", 0.0638, 0.6751, 0.2625], ["H", "2i", 0.1523, 0.3632, 0.5241], ["H", "2i", 0.1972, 0.2111, 0.9034], ["H", "2i", 0.2262, 0.9806, 0.8978], ["H", "2i", 0.2756, 0.5042, 0.5106], ["H", "2i", 0.3068, 0.7867, 0.0914], ["H", "2i", 0.3548, 0.8235, 0.2927], ["H", "2i", 0.3578, 0.1728, 0.4497], ["H", "2i", 0.365, 0.9634, 0.4132], ["H", "2i", 0.4107, 0.3477, 0.5263], ["H", "2i", 0.3592, 0.5364, 0.7274], ["H", "2i", 0.4652, 0.374, 0.7358], ["H", "2i", 0.4902, 0.4337, 0.8629], ["Si", "2i", 0.2848, 0.4632, 0.3089], ["C", "2i", 0.0666, 0.5833, 0.2384], ["C", "2i", 0.1135, 0.9897, 0.6733], ["C", "2i", 0.1256, 0.7699, 0.6002], ["C", "2i", 0.1942, 0.7388, 0.8453], ["C", "2i", 0.2315, 0.1264, 0.9887], ["C", "2i", 0.2478, -0.0023, 0.9854], ["C", "2i", 0.263, 0.1515, 0.1015], ["C", "2i", 0.2804, 0.4142, 0.4838], ["C", "2i", 0.2844, 0.3077, 0.2636], ["C", "2i", 0.2934, 0.8877, 0.0955], ["C", "2i", 0.3091, 0.0395, 0.2136], ["C", "2i", 0.3218, 0.9077, 0.2069], ["C", "2i", 0.3347, 0.0551, 0.3338], ["C", "2i", 0.3329, 0.1782, 0.3537], ["C", "2i", 0.4865, 0.4625, 0.7604], ["As", "2i", 0.2289, 0.3367, 0.0944], ["O", "2i", 0.1925, 0.0857, 0.6474], ["O", "2i", 0.2149, 0.7387, 0.5225], ["O", "2i", 0.3136, 0.6865, 0.921]], "relaxed_in": "r²SCAN+rVV10", "starting_structure": "a measured one from the Crystallography Open Database"}, "values": {"sites": {"Mo": {"Vzz_1e21_V_per_m2": 5.66, "asymmetry": 0.16, "isotope": "95Mo", "quadrupole_coupling_size_MHz": 3.01, "highest_NQR_line_MHz": 0.898}, "H1": {"Vzz_1e21_V_per_m2": 2.87, "asymmetry": 0.03, "isotope": "2H", "quadrupole_coupling_size_MHz": 0.198, "highest_NQR_line_MHz": 0.15}, "H2": {"Vzz_1e21_V_per_m2": 2.84, "asymmetry": 0.02, "isotope": "2H", "quadrupole_coupling_size_MHz": 0.196, "highest_NQR_line_MHz": 0.148}, "H3": {"Vzz_1e21_V_per_m2": 2.83, "asymmetry": 0.02, "isotope": "2H", "quadrupole_coupling_size_MHz": 0.195, "highest_NQR_line_MHz": 0.148}, "H4": {"Vzz_1e21_V_per_m2": 2.85, "asymmetry": 0.03, "isotope": "2H", "quadrupole_coupling_size_MHz": 0.197, "highest_NQR_line_MHz": 0.149}, "H5": {"Vzz_1e21_V_per_m2": 2.82, "asymmetry": 0.07, "isotope": "2H", "quadrupole_coupling_size_MHz": 0.195, "highest_NQR_line_MHz": 0.15}, "H6": {"Vzz_1e21_V_per_m2": 2.9, "asymmetry": 0.06, "isotope": "2H", "quadrupole_coupling_size_MHz": 0.2, "highest_NQR_line_MHz": 0.153}, "H7": {"Vzz_1e21_V_per_m2": 2.83, "asymmetry": 0.02, "isotope": "2H", "quadrupole_coupling_size_MHz": 0.195, "highest_NQR_line_MHz": 0.148}, "H8": {"Vzz_1e21_V_per_m2": 2.87, "asymmetry": 0.05, "isotope": "2H", "quadrupole_coupling_size_MHz": 0.198, "highest_NQR_line_MHz": 0.151}, "H9": {"Vzz_1e21_V_per_m2": 2.85, "asymmetry": 0.08, "isotope": "2H", "quadrupole_coupling_size_MHz": 0.197, "highest_NQR_line_MHz": 0.152}, "H10": {"Vzz_1e21_V_per_m2": 2.78, "asymmetry": 0.07, "isotope": "2H", "quadrupole_coupling_size_MHz": 0.192, "highest_NQR_line_MHz": 0.148}, "H11": {"Vzz_1e21_V_per_m2": 2.86, "asymmetry": 0.09, "isotope": "2H", "quadrupole_coupling_size_MHz": 0.198, "highest_NQR_line_MHz": 0.152}, "H12": {"Vzz_1e21_V_per_m2": 2.87, "asymmetry": 0.03, "isotope": "2H", "quadrupole_coupling_size_MHz": 0.198, "highest_NQR_line_MHz": 0.15}, "H13": {"Vzz_1e21_V_per_m2": 2.87, "asymmetry": 0.03, "isotope": "2H", "quadrupole_coupling_size_MHz": 0.198, "highest_NQR_line_MHz": 0.15}, "H14": {"Vzz_1e21_V_per_m2": 2.88, "asymmetry": 0.03, "isotope": "2H", "quadrupole_coupling_size_MHz": 0.199, "highest_NQR_line_MHz": 0.151}, "H15": {"Vzz_1e21_V_per_m2": 2.83, "asymmetry": 0.03, "isotope": "2H", "quadrupole_coupling_size_MHz": 0.196, "highest_NQR_line_MHz": 0.148}, "Si": {"Vzz_1e21_V_per_m2": 2.44, "asymmetry": 0.21}, "C1": {"Vzz_1e21_V_per_m2": -1.06, "asymmetry": 0.24}, "C2": {"Vzz_1e21_V_per_m2": -6.32, "asymmetry": 0.08}, "C3": {"Vzz_1e21_V_per_m2": -5.94, "asymmetry": 0.08}, "C4": {"Vzz_1e21_V_per_m2": -6.1, "asymmetry": 0.08}, "C5": {"Vzz_1e21_V_per_m2": 2.98, "asymmetry": 0.29}, "C6": {"Vzz_1e21_V_per_m2": 3.14, "asymmetry": 0.1}, "C7": {"Vzz_1e21_V_per_m2": 2.55, "asymmetry": 0.31}, "C8": {"Vzz_1e21_V_per_m2": -0.97, "asymmetry": 0.17}, "C9": {"Vzz_1e21_V_per_m2": 2.94, "asymmetry": 0.84}, "C10": {"Vzz_1e21_V_per_m2": 3.49, "asymmetry": 0.09}, "C11": {"Vzz_1e21_V_per_m2": 3.0, "asymmetry": 0.15}, "C12": {"Vzz_1e21_V_per_m2": 2.63, "asymmetry": 0.45}, "C13": {"Vzz_1e21_V_per_m2": 2.45, "asymmetry": 0.27}, "C14": {"Vzz_1e21_V_per_m2": 3.25, "asymmetry": 0.14}, "C15": {"Vzz_1e21_V_per_m2": -0.99, "asymmetry": 0.11}, "As": {"Vzz_1e21_V_per_m2": -22.1, "asymmetry": 0.22, "Vzz_axis": "at 41° to its shortest bond (to C)", "isotope": "75As", "quadrupole_coupling_size_MHz": 166, "highest_NQR_line_MHz": 83.7}, "O1": {"Vzz_1e21_V_per_m2": 0.91, "asymmetry": 0.07, "isotope": "17O", "quadrupole_coupling_size_MHz": 0.564, "highest_NQR_line_MHz": 0.169}, "O2": {"Vzz_1e21_V_per_m2": -1.14, "asymmetry": 0.71, "isotope": "17O", "quadrupole_coupling_size_MHz": 0.704, "highest_NQR_line_MHz": 0.195}, "O3": {"Vzz_1e21_V_per_m2": 0.4, "asymmetry": 0.46, "isotope": "17O", "quadrupole_coupling_size_MHz": 0.246, "highest_NQR_line_MHz": 0.071}}}, "ground_state": {"method": "r²SCAN+rVV10", "program": "dft", "energy_above_hull_meV_per_atom": 317, "magnetic_order": "none"}, "notes_on_the_results": {"notes": ["By Löwdin's projections, As's p orbital along the axis of Vzz holds 1.19 electrons, and the two across it 0.86 each on average. These counts move charge from anions to cations, so they compare only between sites with like neighbours, and to about 0.03 electron. In our tests such counts followed large changes of a gradient, but not always those of about 10%.", "Where the asymmetry is near 1, Vzz's sign and axis say little.", "The remaining notes are on the crystal's structure and ground state.", "Its volume ends 5% smaller than in the measured structure from which it began. The calculation leaves out thermal and zero-point expansion."]}, "run_times": {"this_property": ["r²SCAN+rVV10 single point with electric field gradients (72 atoms, 60 k-points): 54 s on 16 vCPUs (Intel Xeon).", "r²SCAN+rVV10 single point (72 atoms, 60 k-points): 39 s on 16 vCPUs (AMD EPYC).", "Together these used 25 vCPU-minutes."]}}